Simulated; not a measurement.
{"formula": "RbUCl6", "space_group": "R-3m", "property": "band gap", "method": {"name": "HSE06, without phonons or spin–orbit coupling", "program": "dft", "known_error": "We have no test on such magnets, and in our tests on four magnetic dioxides of actinides HSE06 missed the measured gap by 0.3 eV on average."}, "notes": ["Whether the gap is direct is judged in the zone of the magnetic cell, which is twice as large as the crystal's primitive cell and folds its bands.", "Spin–orbit coupling, which is left out, splits a partly filled f shell, and may change this gap markedly.", "The remaining notes are on the crystal's structure and ground state.", "The ground state's moments on uranium are the spins alone, without the orbital moments that spin–orbit coupling brings. The real moments on uranium, and their order, may be quite different, or they may vanish.", "r²SCAN+U can choose the wrong magnetic order, or give one to a crystal that really has none."], "caution": "The crystal's structure or ground state is in some doubt; see the notes after the results.", "values": {"band_gap_eV": 3.49, "gap_type": "indirect", "least_direct_gap_eV": 3.58, "band_gap_with_spin_orbit_eV": null, "sizes_of_the_largest_moments_within_atomic_spheres_μB": {"U": 1.06}}, "structure": {"cell": {"a": 9.908, "c": 9.108}, "sites": [["Rb", "3a", 0, 0, 0], ["U", "3b", 0, 0, 0.5], ["Cl", "18h", 0.1192, 0.8808, 0.6639]], "relaxed_in": "r²SCAN+U (U = 1 eV on uranium)", "starting_structure": "a calculated one from the Alexandria database"}, "ground_state": {"method": "r²SCAN+U", "program": "dft", "energy_above_hull_meV_per_atom": 6, "band_gap_eV": 2.41, "band_gap_with_spin_orbit_eV": 2.15, "magnetic_order": "antiferromagnetic"}, "notes_on_the_results": {"notes": ["HSE06 with spin–orbit coupling isn't set up here for magnets. The change that the coupling makes in r²SCAN+U would leave a gap of 3.23 eV, but what it does to this partly filled shell there needn't hold in HSE06.", "The remaining notes are on the crystal's structure and ground state.", "The crystal's relaxation began in space group C2/m with 8 atoms in the primitive cell, and ended within 0.03 Å of the higher symmetry of space group R-3m.", "The crystal lies 6 meV per atom above another structure of this formula, one from our own calculations in space group R-3."]}, "run_times": {"this_property": ["HSE06 single point with band energies (16 atoms, 20 k-points, bands at 6 k-points, spin-polarised): 9.1 min on 16 vCPUs (AMD EPYC).", "HSE06 single point with band energies (16 atoms, 20 k-points, bands at 6 k-points, spin-polarised): 4.1 min on 32 vCPUs (Intel Xeon).", "PBEsol+U single point, 2 runs (16 atoms, 6 k-points, spin-polarised): 20 to 21 s each on 4 vCPUs (Intel Xeon).", "PBEsol+U search for the lowest filling of the orbitals (16 atoms, 6 k-points, spin-polarised, light settings): 72 s on 4 vCPUs (Intel Xeon).", "Together these used 4.7 vCPU-hours."]}}